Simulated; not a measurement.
{"formula": "NaAcTe2", "space_group": "R-3m", "property": "electric field gradients and quadrupole couplings", "method": {"name": "r²SCAN+rVV10", "program": "dft", "known_error": "In our tests on 74 crystals, 83 quadrupole couplings of various elements lay typically 10% from the measured ones, and within 25% four times in five, though small ones can be far off."}, "notes": ["The gradients are for atoms at rest. Vzz is the tensor's principal value of largest size. A coupling is the size of eQVzz/h, for the isotope's tabulated quadrupole moment Q (Stone, IAEA, INDC(NDS)-0833, 2021).", "Spin–orbit coupling is left out, which can move the gradients at and beside Te. In our tests it moved some heavy elements' by next to nothing, and Bi's in Bi₂Se₃ by over half.", "We haven't compared a gradient at Ac with measurement, so the known error doesn't cover it.", "The remaining notes are on the crystal's structure and ground state.", "The gap in r²SCAN+rVV10 is typically 20 to 30% too narrow, by our tests.", "With spin–orbit coupling a gap in r²SCAN+rVV10 is usually too narrow, so it needn't be nearer the real one than the gap without."], "values": {"sites": {"Na": {"Vzz_1e21_V_per_m2": 0.062, "asymmetry": 0.0, "Vzz_axis": "along c", "isotope": "23Na", "quadrupole_coupling_size_MHz": 0.156, "highest_NQR_line_MHz": 0.078}, "Ac": {"Vzz_1e21_V_per_m2": 3.47, "asymmetry": 0.0}, "Te": {"Vzz_1e21_V_per_m2": -0.69, "asymmetry": 0.0}}}, "structure": {"cell": {"a": 4.748, "c": 22.317}, "sites": [["Na", "3a", 0, 0, 0], ["Ac", "3b", 0, 0, 0.5], ["Te", "6c", 0, 0, 0.2511]], "relaxed_in": "r²SCAN+rVV10", "starting_structure": "a guess, made by putting other elements into a structure that a learned potential had relaxed, and scaling its cell"}, "ground_state": {"method": "r²SCAN+rVV10", "program": "dft", "energy_above_hull_meV_per_atom": 0, "magnetic_order": "none"}, "run_times": {"this_property": ["r²SCAN+rVV10 single point with electric field gradients (4 atoms, 256 k-points): 26 s on 4 vCPUs (Intel Xeon)."]}}